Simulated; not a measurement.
{"formula": "LaPt2", "space_group": "Fd-3m", "property": "relaxed structure and ground state", "method": {"name": "AM05", "program": "VASP 6.6.1", "in_general": "The crystal is relaxed with density functional theory in VASP, a plane-wave PAW code, using AM05, a GGA functional, with spin. DFT starts from a learned potential's guess (PET-MAD or PET-OMat) where that lies near the starting structure, and from the starting structure too where the guess goes far. A few collinear magnetic orders are tried wherever a moment survives, and the relaxation keeps the starting symmetry unless such an order lowers it. All this is at 0 K, for perfectly ordered crystals, without zero-point energy, spin–orbit coupling, a Hubbard U or long-range dispersion forces. VASP gives the energies, forces and stresses, and our own optimiser moves the atoms and the cell, with the stress corrected for the finite cutoff."}, "values": {"volume_Å3_per_atom": 19.26, "density_g_per_cm3": 15.2, "formation_energy_eV_per_atom": -1.059, "band_gap_eV": 0.0, "magnetic_order": "none"}, "structure": {"origin_choice": 2, "cell": {"a": 7.732}, "sites": [["La", "8a", 0.125, 0.125, 0.125], ["Pt", "16d", 0.5, 0.5, 0.5]], "relaxed_in": "AM05", "starting_structure": "a measured one from the Crystallography Open Database", "before_relaxation": {"space_group": "Fd-3m", "origin_choice": 2, "cell": {"a": 7.781}, "sites": [["La", "8a", 0.125, 0.125, 0.125], ["Pt", "16d", 0.5, 0.5, 0.5]]}}, "measured": ["Measured at an unlisted temperature: a = 7.781 Å (Erdmann and Keller, Journal of Solid State Chemistry 7, 40, 1973; COD 1523578). The relaxed volume is 1.9% smaller."], "notes_on_the_results": {"notes": ["Relaxed LaPt₂: space group Fd-3m, 6 atoms in the primitive cell, 19.26 Å³ per atom, 15.20 g/cm³", "Neighbours: La has 12 Pt at 3.21 Å and 4 La at 3.35 Å. Pt has 6 Pt at 2.73 Å and 6 La at 3.21 Å [icosahedron].", "Formation energy: −1.059 eV per atom, from double hcp La (space group P6_3/mmc) and fcc Pt (space group Fm-3m).", "Magnetism: no moments. No lower state came from starting with parallel spins.", "Band gap (AM05): none, so it is a metal. The density of states at the Fermi level, averaged over about 0.1 eV, is 0.32 per eV per atom."]}, "run_times": {"this_calculation": ["VASP, AM05 single point, 4 runs (6 atoms): from 26 s (6×6×6 k-mesh, light settings) to 40 s (432 k-points) on 16 vCPUs, summing to 2.1 min.", "The learned potential PET-OMat, finite-difference Hessian to precondition DFT's relaxation (6 atoms): 8 s on 4 vCPUs (AMD EPYC).", "VASP, AM05 relaxation (6 atoms, 6×6×6 k-mesh, 4 steps): 99 s on 16 vCPUs (AMD EPYC).", "VASP, AM05 single point with band energies (6 atoms, 7×7×7 k-mesh, bands at 45 k-points): 49 s on 16 vCPUs (AMD EPYC).", "Together these used 74 vCPU-minutes."]}}